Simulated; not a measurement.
{"formula": "Fe5CoGa2", "space_group": "Pbam", "property": "magnetic moments under pressure", "method": {"name": "r²SCAN, from cells of slightly less and more volume with the shape and atoms relaxed, at 0 K", "program": "dft", "known_error": "In our tests of r²SCAN on three strongly magnetic metals, the net moment's fall with pressure was within 12% of the measured one in two of them, but three times too small in YFe₂, and in 29 crystals whose d ln m/d ln V was 1 or more, another meta-GGA found no magnetic order in half, and typically differed by a factor of two in the rest."}, "notes": ["The remaining notes are on the crystal's structure and ground state.", "r²SCAN puts the magnetic metals Cr, Fe and Co too low in energy beside many of their compounds, so one that has been made can seem unstable, most of all where that element is among its competing phases.", "r²SCAN can give a metal moments that are too large, or that the real one lacks, and can choose the wrong order."], "values": {"log_moment_slope_with_log_volume": 0.73, "hydrostatic_bulk_modulus_GPa": 160}, "structure": {"cell": {"a": 5.16, "b": 10.329, "c": 3.623}, "sites": [["Fe", "2a", 0, 0, 0], ["Fe", "4g", 0.0059, 0.253, 0], ["Fe", "4h", 0.2467, 0.8754, 0.5], ["Co", "2c", 0, 0.5, 0], ["Ga", "4h", 0.2473, 0.625, 0.5]], "relaxed_in": "r²SCAN", "starting_structure": "a calculated one from the Alexandria database"}, "ground_state": {"method": "r²SCAN", "program": "dft", "energy_above_hull_meV_per_atom": 24, "magnetic_order": "ferromagnetic"}, "notes_on_the_results": {"notes": ["With 2% less and more volume (steps of 0.02 in ln V), and the shape and atoms relaxed, in the same magnetic order, the pressure changes by +3.33 and −3.05 GPa, which is a bulk modulus of 160 GPa. Each 1% of volume changes a by 0.31%, b by 0.32% and c by 0.37%.", "The integral of the spin density's size, which is 2.05 μB per atom, changes by −1.50% when squeezed and by +1.44% when stretched, so d ln m/d ln V is 0.73. The net moment changes by −0.172 and +0.161 μB per formula unit."]}, "run_times": {"this_property": ["r²SCAN relaxation in a fixed cell, 8 runs (16 atoms, 448 k-points, spin-polarised): from 34 s (1 step) to 63 s (3 steps) on 16 vCPUs (AMD EPYC), summing to 6.2 min."]}}